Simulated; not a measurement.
{"formula": "Zr2Pt2InSb", "space_group": "I-42d", "property": "Seebeck coefficient against doping and temperature", "of": {"carriers": "holes"}, "method": {"name": "Boltzmann equation at a constant relaxation time, on HSE06's bands with spin–orbit coupling, as our own script fitted them to its levels and r²SCAN's", "program": "The DFT code and BoltzTraP2 26.3.1", "known_error": "In our tests on 16 doped crystals with gaps under 1 eV in r²SCAN, it missed 66 measured coefficients by 20 μV/K in the median, and nine in ten by under 70."}, "notes": ["BoltzTraP2 interpolated the bands from 129 k-points that symmetry leaves distinct, and misses further points near the edges by about 3 meV.", "In an intermetallic compound of a transition metal, HSE06 can make the gap far too wide.", "Each mass is that of one parabolic band with as many holes and the same conductivity or Seebeck coefficient. Those are of the holes alone, and count the undoped crystal's own among them.", "The values without an axis are for grains of all orientations side by side.", "While one sign of carrier conducts, the coefficient depends on how the relaxation time changes with energy, and not on its length. The second set of values has scattering in proportion to the density of states, which in doped crystals missed measurements by more, nearly always falling short, and sometimes had the wrong sign.", "The highest power factor is sought among the dopings of 10¹⁷ to 10²¹ per cm³ that give the coefficient the carriers' own sign, and leave the Fermi level within 0.5 eV of the gap.", "Doping only moves the Fermi level in the static crystal's bands, which is crude at 10²¹ per cm³. Phonon drag and polarons are left out, and whether the crystal can be so doped or so heated isn't calculated.", "The remaining notes are on the crystal's structure and ground state.", "In an intermetallic compound, boride, carbide or silicide of a transition metal, the gap in r²SCAN can be too wide as well as too narrow.", "With spin–orbit coupling a gap in r²SCAN is usually too narrow, so it needn't be nearer the real one than the gap without."], "caution": "Some of these results are doubtful; see the notes after them.", "structure": {"cell": {"a": 6.374, "c": 12.792}, "sites": [["Zr", "8c", 0, 0, 0.2454], ["Pt", "8d", 0.2548, 0.25, 0.125], ["In", "4a", 0, 0, 0], ["Sb", "4b", 0, 0, 0.5]], "relaxed_in": "r²SCAN", "starting_structure": "a calculated one from the Open Quantum Materials Database"}, "values": {"net_doping_per_cm3": [1e+18, 1e+19, 1e+20, 1e+21], "seebeck_coefficient_microvolt_per_K": {"300 K": [548, 351, 166, 45], "600 K": [638, 440, 246, 87], "900 K": [621, 492, 298, 121]}, "seebeck_coefficient_with_scattering_by_density_of_states_microvolt_per_K": {"300 K": [489, 294, 119, 7], "600 K": [578, 380, 189, 27], "900 K": [572, 430, 235, 56]}, "seebeck_coefficient_by_axis_microvolt_per_K": {"a": {"300 K": [550, 353, 168, 48], "600 K": [642, 444, 251, 93], "900 K": [632, 499, 304, 128]}, "c": {"300 K": [544, 347, 161, 36], "600 K": [628, 430, 236, 70], "900 K": [596, 477, 282, 102]}}, "conductivity_over_relaxation_time_1e18_per_ohm_m_s": {"300 K": [0.03, 0.3, 2.9, 22], "600 K": [0.027, 0.26, 2.6, 20], "900 K": [0.023, 0.22, 2.1, 17]}, "conductivity_over_relaxation_time_by_axis_1e18_per_ohm_m_s": {"a": {"300 K": [0.031, 0.31, 3.0, 24], "600 K": [0.028, 0.28, 2.7, 22], "900 K": [0.025, 0.23, 2.3, 18]}, "c": {"300 K": [0.029, 0.29, 2.8, 19], "600 K": [0.024, 0.24, 2.3, 16], "900 K": [0.02, 0.19, 1.8, 13]}}, "undoped_seebeck_coefficient_microvolt_per_K": {"600 K": -85, "900 K": -134}, "undoped_seebeck_coefficient_with_scattering_by_density_of_states_microvolt_per_K": {"600 K": 62, "900 K": -67}, "undoped_seebeck_coefficient_by_axis_microvolt_per_K": {"a": {"600 K": -30, "900 K": -103}, "c": {"600 K": -191, "900 K": -200}}, "undoped_conductivity_over_relaxation_time_1e18_per_ohm_m_s": {"600 K": 0.00012, "900 K": 0.0093}, "undoped_conductivity_over_relaxation_time_by_axis_1e18_per_ohm_m_s": {"a": {"600 K": 0.00012, "900 K": 0.0095}, "c": {"600 K": 0.00012, "900 K": 0.0089}}, "undoped_carriers_of_each_sign_per_cm3": {"600 K": 2100000000000000.0, "900 K": 1.8e+17}, "fermi_level_below_the_valence_band_top_eV": {"300 K": [-0.1, -0.04, 0.04, 0.21], "600 K": [-0.26, -0.14, -0.01, 0.19], "900 K": [-0.44, -0.26, -0.08, 0.15]}, "conductivity_mass_in_electron_masses": {"300 K": [0.93, 0.94, 0.96, 1.3], "600 K": [1.1, 1.1, 1.1, 1.4], "900 K": [1.3, 1.3, 1.3, 1.7]}, "seebeck_mass_in_electron_masses": {"300 K": [1.5, 1.5, 1.5, 1.5], "600 K": [1.5, 1.5, 1.5, 1.5], "900 K": [1.5, 1.5, 1.5, 1.5]}, "highest_power_factor_over_relaxation_time_1e10_W_per_m_K2_s": {"300 K": 8.2, "600 K": 19, "900 K": 27}, "doping_at_that_power_factor_per_cm3": {"300 K": 1e+20, "600 K": 3e+20, "900 K": 5e+20}, "seebeck_coefficient_at_that_power_factor_microvolt_per_K": {"300 K": 142, "600 K": 156, "900 K": 170}, "gap_of_these_bands_eV": 1.16}, "ground_state": {"method": "r²SCAN", "program": "dft", "energy_above_hull_meV_per_atom": 0, "magnetic_order": "none"}, "notes_on_the_results": {"notes": ["The bands are r²SCAN's, corrected by a fit to HSE06's own levels at 35 k-points. Near the edges the fit misses a point that is left out of it by about 2 meV, on average.", "The bands have a gap of 1.16 eV, against a gap of 0.97 eV in r²SCAN with spin–orbit coupling.", "Within 0.3 eV of their top, the valence bands have maxima at Γ (one valley, shared by 2 bands).", "The undoped crystal's own electrons and holes change the coefficient by 10 μV/K or more up to 10¹⁸ per cm³ at 900 K, and the second set's often at heavier doping and lower temperature too. Those values hang on the gap, and on giving electrons and holes the same relaxation time.", "The undoped values hang on the gap, and the coefficient above all on the assumption that electrons and holes have the same relaxation time. At 600 K the two sets disagree even in its sign, so the bands alone don't settle it. At 600 K they hold only for a perfect crystal, since a real one's defects can outnumber so few carriers. At 600 K the coefficient can be tens of μV/K off, since the sums count no state over 18 kT from the Fermi level. At 300 K the gap is too wide for the sums to give them."]}, "run_times": {"this_property": ["r²SCAN+SOC single point with band energies, 4 runs (12 atoms, 32 k-points): from 25 s (bands at 20 k-points) to 82 s (bands at 68 k-points) on 16 vCPUs (Intel Xeon), summing to 3.1 min.", "r²SCAN+SOC single point with band energies (12 atoms, 32 k-points, bands at 5 k-points): 78 s on 4 vCPUs (Intel Xeon).", "Gaussian-process model of a hybrid's correction to the bands, 3 runs: 1 to 2 s each on 4 vCPUs (AMD EPYC), summing to 5 s.", "HSE06+SOC single point with band energies, 3 runs (12 atoms, 16 k-points, light settings): from 2.2 min (bands at 9 k-points) to 2.7 min (bands at 12 k-points) on 32 vCPUs (Intel Xeon), summing to 7.3 min.", "BoltzTraP2, band interpolation and Boltzmann transport (12 atoms, 28 bands, 129 irreducible k-points): 6 s on 4 vCPUs (AMD EPYC).", "BoltzTraP2, band interpolation and search for valleys (12 atoms, 28 bands, 129 irreducible k-points): 2 s on 4 vCPUs (AMD EPYC).", "Together these used 4.8 vCPU-hours."]}}